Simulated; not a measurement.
{"material": "amorphous Sb₃₅Ge₂₅Se₄₀", "family": "infrared chalcogenide glasses", "design": {"base": "Se", "second": "Ge", "second_percent": 25, "third": "Sb", "third_percent": 35, "fourth": null, "fourth_percent": 0}, "nominal_atomic_percent": {"Ge": 25.0, "Sb": 35.0, "Se": 40.0}, "method": "A learned potential (a NEP) cooled 6 melts of about 100 atoms (starting temperature 1200 K) at 0.7 K/ps, under 0.3 GPa, and another, PET-MAD, annealed them. r²SCAN+rVV10 then relaxed each glass's atoms and volume at 0 K. The melts were cooled under a load, which was chosen to bring six trial glasses near their measured densities. So fast a quench leaves more disorder than a real glass has, and the composition may really crystallise or unmix. The cells were relaxed in r²SCAN+rVV10 at one k-point, without spin, first by VASP and then more tightly by our DFT code, which moved a cell's atoms by up to 0.57 Å. The density, the neighbours, the spectrum and HSE06's levels are our DFT code's, of the cells as it left them. The moduli, the formation energy and any dielectric constant are VASP's, of the cells as VASP had left them. A cell counts as relaxed if no force is over 0.15 eV/Å. A learned potential proposes how the ions follow a strain or a field, and directions in which it slides are pinned. That can leave one cell's modulus a fifth too high. The moduli are Voigt's averages, an upper bound. Neighbours are counted within 0.4 Å of the sum of their covalent radii but not across four-membered rings, and their means are over the atoms. The mean bond length averages each kind of bond's median. The formation energy is from the elements' crystals and molecules, whose runs had their own cutoff and k-meshes, with no correction. The electrons' responses are plain r²SCAN's. The spectrum is our DFT code's, of independent electrons on a 2×2×2 mesh, with the empty bands raised by HSE06's shift. Tauc's line is fitted where α is 100,000 to 400,000 per cm. The index is at 1550 nm, from that spectrum alone. The index leaves out the defects' absorption, below the Tauc gap or under 0.25 eV in r²SCAN. A nearly gapless cell's index can be a fifth from the others'. The gap between a cell's HSE06 levels is left out where its gap at Γ in r²SCAN+rVV10 is under 0.25 eV, as such a cell may have a lower state with spin. In plain r²SCAN the mean gap of the cells whose HSE06 gaps are given is 0.54 eV at Γ, but 0.32 eV on the spectrum's mesh, so a gap at Γ can overstate a cell's band gap.", "check_against_measurements": {"summary": "Against measurements on chalcogenide films and glasses, this method's mean error, and its root-mean-square error in a change, were: density 3% low and 4% (32 cases, and 1 with no value); Young's modulus 14% low and 20% (32 cases); index 7% high and 11% (18 cases); dielectric constant κ 4% high and 24% (8 cases, and 2 with no value); Tauc gap 22% low and 29% (27 cases). Over amorphous materials of all sorts, they were 1% high and 2% for 50 bond lengths, and 1% high and 13% for 53 coordination numbers. Between like materials the Tauc gap did no better than predicting no change. There were too few cases to judge dielectric constant κ. No formation energy or thermal conductivity was compared. The check didn't have our DFT code's relaxation, spectra and levels, so the errors with those are untested.", "properties": {"density": {"bar": "met", "least_change_taken_as_resolved": "10%"}, "Young's modulus": {"bar": "missed, with an error in a change of 20%, against a bar of 13% and 44% for predicting no change", "least_change_taken_as_resolved": "22%"}, "refractive index": {"bar": "missed, with an error in a change of 11%, against a bar of 3.5% and 22% for predicting no change", "least_change_taken_as_resolved": "13%"}, "mean bond length": {"bar": "missed, with an error in a change of 2.7% among films, against a bar of 2% and 22% for predicting no change", "least_change_taken_as_resolved": "4%"}, "mean coordination number": {"bar": "missed, with an error in a change of 13% (15% among films), against a bar of 10% and 69% for predicting no change", "least_change_taken_as_resolved": "17%"}}, "failed": {"Tauc gap, between like materials": "an error in a change of 29%, against a bar of 9% and 24% for predicting no change"}}, "density_g_per_cm3": {"mean": 5.268, "standard_error": 0.027, "cells": 6}, "youngs_modulus_gpa": null, "refractive_index": {"mean": 4.175, "standard_error": 0.093, "cells": 6}, "tauc_gap_ev": {"mean": 0.646, "standard_error": 0.075, "cells": 6}, "mean_coordination": {"mean": 2.92, "standard_error": 0.019, "cells": 6}, "mean_bond_length_angstrom": {"mean": 2.608, "standard_error": 0.004, "cells": 6}, "formation_energy_ev_per_atom": {"mean": -0.063, "standard_error": 0.004, "cells": 6}, "reuss_lower_bound_on_youngs_modulus_gpa": null, "neighbours": {"Ge": {"Ge": {"number": 0.827, "median_distance_angstrom": 2.495}, "Sb": {"number": 0.967, "median_distance_angstrom": 2.7}, "Se": {"number": 2.027, "median_distance_angstrom": 2.413}}, "Sb": {"Ge": {"number": 0.69, "median_distance_angstrom": 2.7}, "Sb": {"number": 1.486, "median_distance_angstrom": 2.907}, "Se": {"number": 0.995, "median_distance_angstrom": 2.637}}, "Se": {"Ge": {"number": 1.267, "median_distance_angstrom": 2.413}, "Sb": {"number": 0.871, "median_distance_angstrom": 2.637}}}, "spectrum": {"note": "Near and below the gap it includes the defect states that so fast a quench leaves. There one cell's transition can dominate, and so coarse a mesh can exaggerate it. Points that those lowest transitions dominate are left out.", "photon_energy_ev": [0.1, 1.1, 1.6, 2.1, 2.6, 3.1, 3.6], "epsilon_2": [0.0, 5.921, 9.128, 12.14, 13.689, 14.333, 14.105]}, "each_cells_hse06_gap_between_levels_at_gamma_ev": [null, 0.957, 0.879, 0.651, 0.417, 0.849], "hse06_shift_of_the_spectrum_ev": 0.272, "each_cells_refractive_index": [4.487, 3.954, 4.099, 3.988, 4.193, 4.401], "notes_on_the_results": {"why_null": "Values of youngs_modulus_gpa and reuss_lower_bound_on_youngs_modulus_gpa that aren't known to be sound are left out.", "remarks": ["Cell 1 gave no response to a field. As VASP had left it, its gap in r²SCAN is under 0.25 eV, which is too narrow for a finite field.", "Cell 3 gave no response to a field. The electrons didn't reach self-consistency.", "Cell 4 gave no response to a field. As VASP had left it, its ε∞ was very uneven or far too large, as a level in the gap can make it, and is left out.", "HSE06's highest filled and lowest empty levels at Γ may be a defect's.", "HSE06's shift is how much further apart it puts the six levels on each side of the gap, on average, than r²SCAN does.", "Tauc's line is fitted to the cells' mean r²SCAN spectrum of independent electrons, raised by HSE06's shift, where α is 100,000 to 400,000 cm⁻¹.", "The cells that have a spectrum have a mean density of 5.268 g/cm³.", "These cells' mean spectrum absorbs at the index's wavelength (α is about 40,000 cm⁻¹), so that figure is the real part."]}, "run_times": ["melt and quench on a learned NEP in LAMMPS, and an anneal on PET-MAD-S 1.6, 6 runs (97 to 103 atoms): 1,069 to 1,158 s each on 4 vCPUs (AMD EPYC).", "r²SCAN+rVV10 relaxation in our DFT code, 6 runs (97 to 103 atoms): 98 to 250 s each on 8 vCPUs (AMD EPYC, Intel Xeon).", "r²SCAN optical spectrum and HSE06 levels in our DFT code, 6 runs (97 to 103 atoms): 119 to 205 s each on 16 vCPUs (AMD EPYC, Intel Xeon)."]}